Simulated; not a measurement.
{"subject": "a clean grain boundary", "material": "Mo (bcc)", "boundary": "Σ57 (774)[1-10] symmetric tilt boundary", "method": "Plane-wave PAW DFT in our DFT code, at 0 K, without vibrations or spin–orbit coupling. The cell is a periodic bicrystal of 86 atoms, with two equivalent boundaries about 13 Å apart. r²SCAN relaxed its atoms (to 0.01 eV/Å, from a shaken start in place of the program's test for saddles) and its third vector, with the other two held at r²SCAN's bulk lattice. The boundary's energy is the bicrystal's excess over the perfect crystal, on the same k-points in the plane. The work of separation is the energy to part one boundary into two faces in the same repeat, so it has no plastic work and no larger reconstruction. The faces are as the cut leaves them, and may keep part of the boundary. r²SCAN relaxed the faces on a coarser mesh, and their energy is on the bicrystal's. The values in PBEsol and RPBE are single points on r²SCAN's structures, scaled evenly to each method's own bulk volume. The bicrystal's mesh has 64 k-points, a Gaussian smearing of 0.15 eV is extrapolated to none, and the smooth cutoff's middle is 450 eV in r²SCAN, 450 eV in PBEsol and 450 eV in RPBE. The search for lower electronic states was on for these energies.", "search": "Potentials only proposed the structures. 760 trials, many with annealing, varied the grains' slide and the boundary's number of atoms, in repeats of up to 2 coincidence cells. Most ran on the learned potential NEP89, and the learned potential PET-MAD ranked the best. The first two searches, which were independent, ended on the same energy. r²SCAN relaxed 5 candidates, and this is the lowest that ended soundly, or the simplest within 0.003 J/m² plus 0.7% of it. The cut is the weakest that the potential found among 74 flat and wavy ones, with the two weakest compared in r²SCAN.", "lab_check": "This sort missed its lab check, of clean boundaries in metals. The median of three of our higher-energy boundaries stood for a polycrystal. The energies were measured hot, and ours are at 0 K. Works of separation are unchecked.", "our_tests": "These are of samples from all our crystals. Of 62 boundaries searched again, about three times as long and from other seeds, 4 fell by 3 to 5% in energy and no other by over 1%. In 30, grains 1.7 times as thick changed the energy by 1.3% on average (at most 6.5%), and the excess volume by 0.03 Å (10% of its mean). Relaxing 13 again, with no symmetry and the program's own tolerances and test for saddles, left 12 within 0.5%, while one grain of the other transformed. On six, VASP's r²SCAN was within 3% of our DFT code's in the work of separation, and in the energy within 4%, or 0.003 J/m² for a twin of 0.02.", "geometry": {"relation": "The upper grain is the lower one turned by 180° about the boundary's normal.", "disorientation_deg": 44.0, "lower_grain's_directions": {"x": "[1-10]", "y": "[22-7]"}, "r²SCAN_lattice_constants_A": [3.151, 3.151, 3.151], "in_series": ["symmetric tilt about [1-10], at 136.0° (the tilt angle, which is 0° on (001))"]}, "boundary_energy_J_m2": {"r²SCAN": 2.201, "PBEsol": 2.136, "RPBE": 1.965}, "work_of_separation_J_m2": {"r²SCAN": 4.34, "PBEsol": 4.67, "RPBE": 3.75}, "agreement": "The methods agree on the sign of the boundary's energy, and span 11% of r²SCAN's value. The methods agree on the sign of the work of separation, and span 21% of r²SCAN's value.", "r²SCAN_form": {"about": "A bond joins atoms within 3.8 Å. An atom is disturbed if its nearest shells, of twelve or more atoms, lie, as a root mean square, over a tenth of the shortest bond from their places in either grain. A hole's radius is the distance from its middle to the nearest nucleus. Counts are for one boundary.", "excess_volume_A3_per_A2": 0.25, "repeat_in_coincidence_cells": 1, "repeat's_area_A2": 53.0, "the_boundary's_plane_is": "no mirror or glide plane", "disturbed_atoms_per_nm2": 28.3, "net_bonds_missing_per_nm2": 9.4, "bonds_cut_in_separation_per_nm2": 58.5, "shortest_distances_A": {"bicrystal": {"Mo–Mo": 2.39}, "bulk": {"Mo–Mo": 2.73}}, "roomiest_hole's_radius_A": {"bicrystal": 2.14, "bulk": 1.76}}, "r²SCAN_sites": {"about": "The 12 most disturbed of the boundary's unlike sites, and then the bulk's.", "columns": ["element", "height_over_the_boundary_A", "in_each_repeat", "bonds", "shortest_bond_A", "mean_bond_A", "voronoi_volume_A3", "bader_charge_e"], "rows": [["Mo", 0.65, 1, 11, 2.39, 2.76, 14.8, -0.23], ["Mo", -0.65, 1, 12, 2.61, 2.88, 16.5, -0.09], ["Mo", 0.68, 1, 12, 2.55, 2.85, 15.8, -0.11], ["Mo", -0.62, 1, 12, 2.51, 2.82, 15.3, -0.13], ["Mo", 0.71, 1, 14, 2.68, 2.99, 16.9, -0.03], ["Mo", -0.98, 1, 14, 2.67, 3.04, 18.1, 0.08], ["Mo", 1.15, 1, 14, 2.73, 3.06, 18.7, 0.12], ["Mo", 0.98, 1, 16, 2.66, 3.11, 17.7, 0.09], ["Mo", -2.09, 1, 12, 2.65, 2.87, 16.1, -0.12], ["Mo", -0.85, 1, 16, 2.67, 3.06, 17.1, 0.11], ["Mo", -1.7, 1, 13, 2.39, 2.92, 16.1, -0.02], ["Mo", 1.94, 1, 12, 2.61, 2.86, 15.8, -0.09], ["Mo", "bulk", null, 14, 2.73, 2.91, 15.6, 0.0]]}, "r²SCAN_other_forms": [{"repeat_in_coincidence_cells": 2, "boundary_energy_J_m2": 2.257, "excess_volume_A3_per_A2": 0.27}, {"repeat_in_coincidence_cells": 2, "boundary_energy_J_m2": 2.279, "excess_volume_A3_per_A2": 0.26}], "r²SCAN_structure": {"about": "The relaxed bicrystal, in Cartesian Å. One boundary lies at z = 12.94, and the other at about 0.", "cell": [[4.456, 0.0, 0.0], [2.228, 11.894, 0.0], [0.0, 0.0, 25.874]], "atoms": ["Mo 4.46 8.15 0.65", "Mo 2.23 1.43 0.68", "Mo 2.23 6.66 0.71", "Mo 4.46 0.01 0.98", "Mo 4.46 5.15 1.15", "Mo 4.46 10.43 1.87", "Mo 2.23 3.75 1.94", "Mo 2.23 8.97 2.38", "Mo 4.46 2.28 2.54", "Mo 4.46 7.42 2.98", "Mo 2.23 0.82 3.18", "Mo 2.23 5.98 3.41", "Mo 2.23 11.26 3.78", "Mo 4.46 4.53 4.01", "Mo 4.46 9.78 4.43", "Mo 2.23 3.11 4.62", "Mo 2.23 8.31 4.97", "Mo 4.46 1.64 5.23", "Mo 4.46 6.83 5.54", "Mo 2.23 0.18 5.84", "Mo 2.23 5.38 6.11", "Mo 2.23 10.60 6.44", "Mo 4.46 3.92 6.69", "Mo 4.46 9.13 7.05", "Mo 2.23 2.47 7.28", "Mo 2.23 7.68 7.63", "Mo 4.46 0.99 7.89", "Mo 4.46 6.22 8.21", "Mo 4.46 11.42 8.47", "Mo 2.23 4.77 8.73", "Mo 2.23 9.95 9.13", "Mo 4.46 3.29 9.35", "Mo 4.46 8.52 9.72", "Mo 2.23 1.84 9.89", "Mo 2.23 7.07 10.35", "Mo 4.46 0.34 10.54", "Mo 4.46 5.62 10.85", "Mo 4.46 10.78 11.09", "Mo 2.23 4.20 11.24", "Mo 2.23 9.28 11.95", "Mo 4.46 2.63 12.08", "Mo 4.46 7.85 12.28", "Mo 2.23 1.19 12.32", "Mo 2.23 3.74 13.58", "Mo 4.46 10.46 13.62", "Mo 4.46 5.23 13.65", "Mo 2.23 11.88 13.92", "Mo 2.23 6.74 14.08", "Mo 2.23 1.46 14.81", "Mo 4.46 8.15 14.88", "Mo 4.46 2.93 15.32", "Mo 2.23 9.61 15.47", "Mo 2.23 4.48 15.92", "Mo 4.46 11.08 16.12", "Mo 4.46 5.91 16.34", "Mo 4.46 0.64 16.72", "Mo 2.23 7.36 16.94", "Mo 2.23 2.12 17.36", "Mo 4.46 8.79 17.56", "Mo 4.46 3.59 17.91", "Mo 2.23 10.25 18.16", "Mo 2.23 5.06 18.48", "Mo 4.46 11.72 18.77", "Mo 4.46 6.51 19.05", "Mo 4.46 1.30 19.38", "Mo 2.23 7.97 19.62", "Mo 2.23 2.76 19.99", "Mo 4.46 9.43 20.22", "Mo 4.46 4.21 20.56", "Mo 2.23 10.90 20.83", "Mo 2.23 5.67 21.14", "Mo 2.23 0.48 21.41", "Mo 4.46 7.12 21.67", "Mo 4.46 1.94 22.06", "Mo 2.23 8.61 22.29", "Mo 2.23 3.38 22.66", "Mo 4.46 10.05 22.83", "Mo 4.46 4.82 23.29", "Mo 2.23 11.56 23.47", "Mo 2.23 6.27 23.78", "Mo 2.23 1.12 24.03", "Mo 4.46 7.69 24.18", "Mo 4.46 2.61 24.89", "Mo 2.23 9.27 25.02", "Mo 2.23 4.04 25.22", "Mo 4.46 10.71 25.26"]}, "run_times": ["search for the boundary's low forms, on the learned potential NEP89 (in LAMMPS) and the learned potential PET-MAD, 2 runs: 341 to 375 s each on 16 vCPUs (AMD EPYC).", "r²SCAN relaxation of the bulk, in our DFT code (1 atoms): 12 s on 16 vCPUs (AMD EPYC).", "r²SCAN relaxation of one form of the boundary, with single points of it and of the perfect crystal, in our DFT code, 3 runs (86 atoms): 528 to 631 s each on 16 vCPUs (AMD EPYC).", "r²SCAN relaxation of one form of the boundary, with single points of it and of the perfect crystal, in our DFT code, 2 runs (166 to 170 atoms): 913 to 996 s each on 32 vCPUs (AMD EPYC).", "r²SCAN single points of the bicrystal and the perfect crystal, in our DFT code (86 atoms): 1,619 s on 16 vCPUs (AMD EPYC).", "search for the weakest cut, on the learned potential PET-MAD (86 atoms): 58 s on 16 vCPUs (Intel Xeon).", "r²SCAN relaxation and single point of the cleaved cell, in our DFT code, 2 runs (86 atoms): 2,417 to 2,690 s each on 16 vCPUs (AMD EPYC, Intel Xeon).", "PBEsol relaxation of the bulk, in our DFT code (1 atoms): 13 s on 16 vCPUs (AMD EPYC).", "PBEsol single points of the bicrystal and the perfect crystal, in our DFT code (86 atoms): 623 s on 16 vCPUs (AMD EPYC).", "PBEsol single point of the cleaved cell, in our DFT code (86 atoms): 592 s on 16 vCPUs (AMD EPYC).", "RPBE relaxation of the bulk, in our DFT code (1 atoms): 13 s on 16 vCPUs (AMD EPYC).", "RPBE single points of the bicrystal and the perfect crystal, in our DFT code (86 atoms): 665 s on 16 vCPUs (AMD EPYC).", "RPBE single point of the cleaved cell, in our DFT code (86 atoms): 864 s on 16 vCPUs (AMD EPYC).", "r²SCAN single points of the bicrystal and the perfect crystal, in our DFT code, 2 runs (166 to 170 atoms): 2,596 to 2,615 s each on 32 vCPUs (AMD EPYC)."]}